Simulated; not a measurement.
{"step": "CH3CH2CH2CH* → CH3CH2CH2C* + H*", "face": "TiSi(210)", "about": "Part of a network of reactions for the thermal atomic layer deposition of TiSi on itself. The slab was cut from the crystal at rev-vdW-DF2's lattice (a = 6.520, b = 3.632, c = 4.994 Å), and is 8.2 Å thick, with its lowest 56% of atoms held and Si outermost. In rev-vdW-DF2 it had the lowest surface energy of 38 endings of 9 low-index faces that aren't polar, each in its smallest cell, at chemical potentials midway between those of the film's equilibria with its two neighbouring solids. In rev-vdW-DF2's tests of this slab with Cl, CO and an adatom, a finer k-mesh than the energies' moved an energy of adsorption by up to 0.005 eV (0.3%), a wider cell (where the site was the same) by 0.006 eV (0.4%), and more held layers by 0.03 eV (1.6%), where the percentages are of those energies' mean size.", "method": "Plane-wave PAW DFT in our DFT code. rev-vdW-DF2 made the structures and vibrations, from starts that learned potentials proposed, and r²SCAN+rVV10, optB88-vdW and RPBE are single points on those structures. optB88-vdW is close kin to rev-vdW-DF2, so their agreement shows little, and RPBE has no dispersion, so it binds large fragments too weakly. A star marks what is adsorbed. Each fragment is alone in its cell on a clean face, where a film that grows is crowded and rough. Energies are electronic, with no zero-point energy unless they say so. The slab is Ti32Si32, with its lowest 36 atoms held, in a cell of 0.97 nm² by 25 Å, with a dipole correction. Its k-mesh is 2×2 shifted for structures and 3×3 shifted for energies, which are extrapolated from a Gaussian smearing of 0.2 eV. Each energy had a search for lower electronic states. rev-vdW-DF2's also tested for a magnet, and the other methods have spin only where it found one. Wavenumbers are with the slab held still, so by the reduced mass the stretch of a bond to one of its atoms is too low, by up to about half where that atom is much the lighter. Reactants and products are each at their lowest found, and apart, from runs that aren't among those timed here. Atoms count as bonded within 1.22 times the sum of their covalent radii plus 0.1 Å, and hollows of different stacking aren't told apart.", "search": "The learned potential PET-MAD began 18 scans and 40 guesses with the bonds half made, and refined the lowest, which it also tried at 24 other places. Another learned potential climbed from 32 copies of the lowest tops. DFT tried 3 of the lowest paths, and a lower one may exist. Moves between sites and conformers are taken to be faster than the step. One calculator jumped between all these structures, which is the likely cause of any warning on its trajectory's energy.", "known_errors": ["Against 15 barriers of small molecules on Ru, Rh, Ir and NiAl, derived from measurements (three are those of functionals that match molecular beams, one of them RPBE), the mean absolute error was 0.41 eV (46% of the mean size) in rev-vdW-DF2, 0.50 (55%) in r²SCAN+rVV10, 0.35 (39%) in optB88-vdW and 0.16 (18%) in RPBE. On average rev-vdW-DF2 put the 7 from the gas 0.56 eV (77%) too low, the 5 splittings on the surface 0.29 eV (31%) too low and the 3 recombinations 0.28 eV (22%) too high. In rev-vdW-DF2, 29 differences between them of over 0.2 eV (0.87 on average) were 58% off, and 86% had the right sign. So rev-vdW-DF2 missed our pass mark (0.2 eV and 25%, with differences under 50% off and 85% right in sign). RPBE met it. Trends between faces are barely tested. No measured case had a halogen, a precursor or a large ligand, or was on Mo or a silicide.", "A random 162 steps were searched again on PET-MAD alone, about three times as hard and from another seed. In rev-vdW-DF2 its top was over 0.1 eV lower (about 14% of a typical barrier) in 24, and that much higher in 11. Only 10 of the lower ones were converged saddles that lead to the products, and those were at most 0.5 eV lower.", "As a test of the program alone, VASP made r²SCAN+rVV10 single points on the same structures for 1099 steps of smaller fragments without spin. Its barriers differed from our DFT code's by a mean 0.004 eV (0.6% of their mean size), and by at most 0.03."], "outcome": "The top is a saddle that was converged on DFT's forces, with a negative curvature along its mode. DFT relaxations from its two sides gave the structures before and after it. Those could stop at 0.05 eV/Å, so either may be a shelf and no true minimum.", "top_above_the_reactants_eV": {"rev-vdW-DF2": 0.9, "r²SCAN+rVV10": 0.99, "optB88-vdW": 0.95, "RPBE": 0.95, "range": "0.09 eV, 9% of their mean size (0.09 eV without RPBE)"}, "reaction_energy_eV": {"rev-vdW-DF2": 0.39, "r²SCAN+rVV10": 0.39, "optB88-vdW": 0.39, "RPBE": 0.45, "range": "0.06 eV, 15% of their mean size (0.00 eV without RPBE)", "signs": "agree"}, "rates": {"about": "By transition-state theory, at kT/h over the highest in free energy of the top and the two sides, with no tunnelling, diffusion or count of equivalent paths. Where two fragments meet, a constant is per site, and is to be multiplied by both coverages. The adsorbate's atoms vibrate harmonically on a rigid slab, with imaginary modes and those under 50 cm⁻¹ raised to that, which understates the entropy of what is loosely bound.", "°C": [200, 300, 400], "forward": {"rev-vdW-DF2_zero_point_change_to_the_top_eV": -0.15, "rev-vdW-DF2_prefactor_over_the_top_at_300_°C_per_s": "9.4e+12", "log10_rate_constant_per_s": {"rev-vdW-DF2": [4.8, 6.3, 7.4], "r²SCAN+rVV10": [3.9, 5.6, 6.7], "optB88-vdW": [4.3, 5.9, 7.0], "RPBE": [4.3, 5.9, 7.0], "range": [0.9, 0.7, 0.7], "range_without_RPBE": [0.9, 0.7, 0.7]}}, "backward": {"rev-vdW-DF2_zero_point_change_to_the_top_eV": -0.04, "rev-vdW-DF2_prefactor_over_the_top_at_300_°C_per_s": "1.2e+13", "log10_rate_constant_per_s": {"rev-vdW-DF2": [7.9, 8.9, 9.5], "r²SCAN+rVV10": [7.1, 8.2, 9.0], "optB88-vdW": [7.4, 8.5, 9.2], "RPBE": [8.1, 9.0, 9.7], "range": [1.0, 0.8, 0.7], "range_without_RPBE": [0.8, 0.7, 0.5]}}}, "in_rev-vdW-DF2": {"apart": {"CH3CH2CH2CH*": "C to 1 Si and 2 Ti; H to 1 Ti (×2); C to 1 Ti", "CH3CH2CH2C*": "C to 1 Si and 2 Ti; C to 1 Ti; H to 1 Ti", "H*": "H to 1 Si and 2 Ti"}, "along_the_path": {"before": {"eV_against_the_top_on_the_structures_mesh": -0.91, "parting_C1–H2_Å": 1.13, "bonded": "C to 1 Si and 2 Ti; H to 1 Ti (×2); C to 1 Ti"}, "top": {"eV_against_the_top_on_the_structures_mesh": 0.0, "parting_C1–H2_Å": 1.65, "bonded": "C to 1 Si and 2 Ti; H to 1 Ti (×2); C to 1 Ti"}, "after": {"eV_against_the_top_on_the_structures_mesh": -0.49, "parting_C1–H2_Å": 2.55, "bonded": "C to 1 Si and 2 Ti; H to 2 Ti; C to 1 Ti; H to 1 Ti"}}, "at_the_top": {"bonds_to_the_slab_Å": {"C1–Si(s)": [1.97], "C1–Ti(s)": [2.04, 2.15], "H2–Ti(s)": [1.77], "C3–Ti(s)": [2.51], "H5–Ti(s)": [2.06]}, "own_bonds_Å": {"C1–C3": 1.49, "C3–H5": 1.16, "C3–C6": 1.54, "C6–C9": 1.53}, "bader_charge_e": -1.38, "bader_charges_e": {"C1": -1.18, "C3": -0.0, "C6": 0.06, "C9": 0.03}, "work_function_eV": {"clean": 4.59, "with_it": 4.12}, "d_band_centre_of_the_bonded_atoms_when_clean_eV": 1.05, "largest_move_of_a_slab_atom_Å": 0.2, "wavenumbers_cm-1": "1007i 51 67 120 171 207 272 349 392 443 527 562 761 829 866 992 1056 1075 1096 1219 1259 1288 1317 1363 1429 1442 1450 1458 1603 2372 2897 2928 2940 2961 3000 3015", "structure_Å": "C1 0.00 0.00 0.76; H2 0.51 -1.57 0.75; C3 -0.92 -0.03 1.94; H4 -1.07 -1.08 2.27; H5 -1.99 0.31 1.67; C6 -0.51 0.84 3.14; H7 -0.47 1.90 2.81; H8 -1.31 0.78 3.90; C9 0.83 0.42 3.73; H10 1.63 0.51 2.98; H11 1.09 1.03 4.60; H12 0.80 -0.64 4.05; Ti(s) 1.08 -0.82 -0.76; Ti(s) -1.76 0.45 -0.38; Si(s) 0.46 1.77 0.03"}}, "run_times": ["a search for a fragment's poses with the learned potential PET-MAD (76 atoms): 385 s on 16 vCPUs (Intel Xeon).", "a search for a step's saddles with the learned potential PET-MAD (76 atoms): 679 s on 16 vCPUs (AMD EPYC).", "rev-vdW-DF2 search for a saddle and its ends in our DFT code, with the learned potential PET-MAD choosing the steps (76 atoms): 1,323 s on 16 vCPUs (Intel Xeon).", "rev-vdW-DF2 relaxation of a slab in our DFT code (64 atoms): 52 s on 16 vCPUs (Intel Xeon).", "rev-vdW-DF2 single point on a slab in our DFT code, with a search for lower electronic states, 3 runs (64 to 76 atoms): 60 to 249 s each on 16 vCPUs (AMD EPYC, Intel Xeon).", "r²SCAN+rVV10 single point on a slab in our DFT code, with a search for lower electronic states, 2 runs (64 to 76 atoms): 106 to 346 s each on 16 vCPUs (AMD EPYC, Intel Xeon).", "optB88-vdW single point on a slab in our DFT code, with a search for lower electronic states, 2 runs (64 to 76 atoms): 72 to 165 s each on 16 vCPUs (Intel Xeon).", "RPBE single point on a slab in our DFT code, with a search for lower electronic states, 2 runs (64 to 76 atoms): 32 to 39 s each on 16 vCPUs (AMD EPYC, Intel Xeon).", "searches for saddles and their ends with a learned potential, and not DFT (76 atoms): 22 s on one shared H100.", "rev-vdW-DF2 force constants of an adsorbate by finite differences in our DFT code, 2 runs (76 atoms): 849 to 1,016 s each on 16 vCPUs (Intel Xeon)."]}